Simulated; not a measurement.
{"material": "amorphous SiO₂ on monolayer WS₂", "family": "amorphous insulators on monolayer channels", "design": {"channel": "WS2", "host": "Si", "guest": "Si", "share": 0.1, "nitrogen": 0}, "what": "one periodic stack of amorphous SiO₂ and monolayer WS₂, with two interfaces", "formula": "W12H8O88S24Si42", "method": "A stack is periodic, with one perfect trigonal prismatic sheet of 12 formula units between the two faces of a film of the insulator. The film was melted and quenched alone by the learned potential PET-MAD, with every mass set to 25 u, and four hydrogens on each face, which extra anions balance (two H₂O in an oxide). Restraints kept it within 21 Å, the anions apart, and each hydrogen on an anion near its face. That potential, with D3's dispersion, laid the sheet on the film and set the stack's height. Then r²SCAN+rVV10 relaxed its atoms for up to about eight steps at Γ, and r²SCAN at one other k-point lined up the sheet and the film's middle by the potentials at their atoms. The insulator's edges are medians over 6 cells of the glass alone, which PET-MAD quenched and r²SCAN relaxed. They are from PBE0 with 1/ε∞ of exact exchange, in one snapshot of PET-MAD's zero-point and 300 K vibrations. The sheet is cut from the 2H crystal, as r²SCAN+rVV10 relaxes that. Its edges are the free sheet's in HSE06, each moved as spin–orbit coupling moves r²SCAN's. The code is our DFT code, but for the crystal, the spin–orbit shifts and the glass's ε∞, which are VASP's. VASP is version 6.6.1, in our patched build r9 for the channel, and its unpatched build for the permittivity. Stacks and cells of the glass are tested by their structures, with limits of our own, and those that fail are left out of the means. A stack fails if its film flew apart in the melt, if its film is polarised, if it holds a molecule of N₂, or if it partly crystallised. A cell of the glass fails for either of the last two reasons, and also counts as partly crystallised if neighbouring cations' bond-order vectors q₆ overlap by over 0.5 on average. One with a bond between two anions is also run in r²SCAN on 2×2×2 k-points, and fails unless it has a gap of at least 0.5 eV there. Any that fail several tests are counted under only one. The method's own check against measurements was made without these tests. A film counts as polarised if its ions' formal charges, such as −2 for O, add up to a dipole of over 15 e Å, or if its potential varies by over 1 eV with depth. That potential is r²SCAN's at the atoms, less the bulk glass's, averaged over each of six layers 3 Å deep, and without the part that the two surfaces share in the median of this design's films. In 1 of the 6 cells of the glass that count, the conduction edge passes over a different number of empty levels in the snapshot than at rest, so its shift with the vibrations is partly a change of level.", "check_against_measurements": {"summary": "This method failed its check, against 20 barriers for holes by photoemission on MoS₂ and WS₂ of one or more layers. A change of insulator was 1.31 eV off (root mean square), where 0.5 was allowed and predicting no change gives 1.28. The values were 1.0 eV off, and the worst, one each of TiO₂ and ZnO, 2.5 eV. Three changes of channel on silica were 0.95 eV off, against 0.57. Six conduction edges by internal photoemission were from 0.4 eV too low to 1.4 eV too high. These figures are from before hydrogen was tethered to the anions in the melt. The channel's gap, which the barrier for electrons subtracts, is unchecked, as are the density, the permittivity and the bonds.", "properties": {}}, "caveats": ["A stack has a gap if r²SCAN gives it over 0.3 eV at its one k-point. The others are averaged in, and the mean is unsound if they are the majority.", "By our own rule, a cell is partly crystallised if its cations' strongest Bragg peak is over half a perfect crystal's. Glassy ones have 0.15 to 0.4 of it, and some lie between.", "The hybrid's gaps of these glasses can miss those of real films by about 2 eV either way. Silica's is 9.9 eV against a measured 8.9 (Afanas'ev and Stesmans, 2000).", "The quick quench leaves defects in some films, such as molecules of water, or silicon with under four anions."], "caution": "Some of these results are doubtful; see the notes after them.", "against_photoemission": "In this design's mean, the barrier for holes is 0.89 eV above one group's measured value. In this design's estimate for four sheets, against channels of more than one layer, the insulator's conduction edge over the channel's valence edge is 0.59 eV above one group's measured value, and the barrier for holes is 0.77 eV above one group's measured value.", "this_stack": {"electron_barrier_ev": 3.169, "hole_barrier_ev": 4.571, "r2scan_gap_at_one_k_point_ev": 2.49}, "mean_of_all_stacks": {"electron_barrier_ev": 2.878, "hole_barrier_ev": 4.862, "percent_with_a_gap": 100.0}, "stacks_in_the_mean": "6 of 16", "partly_crystallised": false, "strongest_bragg_peak_of_the_cations": 0.286, "closest_pair_across_without_hydrogen": {"atoms": "S–O", "angstrom": 3.08}, "hydrogens_on_no_anion": 0, "oxygens_with_two_or_more_hydrogens": 1, "silicons_with_under_four_anions": 0, "quench_ps": 13.8, "structure_from_learned_potential": {"lattice_angstrom": [[10.97, 0.0, 0.0], [-5.485, 9.5, 0.0], [0.0, 0.0, 27.182]], "sites_fractional": [["W", 0.1748, 0.6816, 0.0448], ["S", 0.8418, 0.3483, 0.9875], ["S", 0.842, 0.3486, 0.1025], ["W", 0.3422, 0.016, 0.0443], ["S", 0.0083, 0.6807, 0.9872], ["S", 0.0088, 0.682, 0.1023], ["W", 0.1755, 0.1815, 0.0449], ["S", 0.8411, 0.848, 0.9872], ["S", 0.8423, 0.8492, 0.1009], ["W", 0.3414, 0.5146, 0.0449], ["S", 0.0083, 0.1816, 0.9878], ["S", 0.0085, 0.1821, 0.1022], ["W", 0.5084, 0.8491, 0.0446], ["S", 0.1751, 0.5147, 0.9875], ["S", 0.1747, 0.515, 0.1021], ["W", 0.5089, 0.3481, 0.0452], ["S", 0.1751, 0.0157, 0.987], ["S", 0.1751, 0.0149, 0.1021], ["W", 0.6747, 0.681, 0.0447], ["S", 0.3426, 0.3485, 0.9879], ["S", 0.3414, 0.3485, 0.1025], ["W", 0.8411, 0.0155, 0.0447], ["S", 0.5079, 0.6814, 0.9875], ["S", 0.5082, 0.6824, 0.1021], ["W", 0.6745, 0.1818, 0.045], ["S", 0.3415, 0.848, 0.987], ["S", 0.342, 0.8499, 0.1014], ["W", 0.8413, 0.515, 0.045], ["S", 0.5089, 0.1825, 0.9871], ["S", 0.5078, 0.1813, 0.1026], ["W", 0.0091, 0.8481, 0.0444], ["S", 0.6747, 0.5147, 0.9874], ["S", 0.6753, 0.5161, 0.1027], ["W", 0.0081, 0.3484, 0.0449], ["S", 0.6748, 0.0153, 0.9873], ["S", 0.6745, 0.0149, 0.1023], ["Si", 0.2846, 0.0457, 0.6222], ["O", 0.6515, 0.2263, 0.3373], ["O", 0.0639, 0.4747, 0.2391], ["Si", 0.6547, 0.155, 0.2855], ["O", 0.5764, 0.05, 0.4137], ["O", 0.2692, 0.6472, 0.487], ["O", 0.9495, 0.3812, 0.6745], ["O", 0.1764, 0.8095, 0.7481], ["Si", 0.1256, 0.8059, 0.6919], ["Si", 0.223, 0.2832, 0.6608], ["O", 0.3261, 0.6667, 0.3891], ["O", 0.5847, 0.0251, 0.773], ["Si", 0.9048, 0.4102, 0.4565], ["Si", 0.6271, 0.2084, 0.3957], ["O", 0.0218, 0.3835, 0.5611], ["O", 0.0024, 0.8417, 0.6842], ["O", 0.606, 0.9917, 0.2974], ["Si", 0.4321, 0.2218, 0.7914], ["Si", 0.1327, 0.0949, 0.3893], ["O", 0.8805, 0.8714, 0.4948], ["Si", 0.3574, 0.0129, 0.5455], ["Si", 0.7593, 0.9792, 0.6137], ["Si", 0.9686, 0.6616, 0.3011], ["O", 0.8511, 0.6932, 0.4176], ["O", 0.1031, 0.6514, 0.5544], ["O", 0.9796, 0.1346, 0.5277], ["O", 0.7793, 0.298, 0.7684], ["O", 0.7672, 0.3145, 0.4249], ["O", 0.4361, 0.3317, 0.4873], ["O", 0.5208, 0.6186, 0.6382], ["O", 0.0298, 0.3581, 0.3254], ["O", 0.105, 0.256, 0.7818], ["O", 0.735, 0.9273, 0.5575], ["O", 0.9926, 0.3308, 0.4668], ["Si", 0.4771, 0.6606, 0.7784], ["O", 0.7446, 0.4971, 0.7973], ["O", 0.5214, 0.7261, 0.3196], ["O", 0.3077, 0.4689, 0.3283], ["O", 0.9566, 0.0136, 0.7354], ["O", 0.2707, 0.6707, 0.2944], ["O", 0.5438, 0.2927, 0.7461], ["O", 0.8199, 0.7241, 0.8581], ["Si", 0.9144, 0.5035, 0.6634], ["Si", 0.1756, 0.643, 0.2461], ["O", 0.1809, 0.32, 0.8901], ["O", 0.2406, 0.1227, 0.4331], ["O", 0.7686, 0.0292, 0.4673], ["Si", 0.6514, 0.8862, 0.322], ["O", 0.8549, 0.7096, 0.2913], ["O", 0.4404, 0.1054, 0.5955], ["Si", 0.8938, 0.8957, 0.692], ["Si", 0.3571, 0.6336, 0.3337], ["O", 0.883, 0.9595, 0.6392], ["Si", 0.3803, 0.6656, 0.4445], ["O", 0.2518, 0.1554, 0.6494], ["O", 0.8159, 0.24, 0.2643], ["Si", 0.9445, 0.8475, 0.4451], ["O", 0.0839, 0.7197, 0.2564], ["O", 0.5238, 0.811, 0.4542], ["Si", 0.9762, 0.0971, 0.7861], ["O", 0.2575, 0.9196, 0.6598], ["O", 0.3264, 0.6402, 0.5839], ["O", 0.8174, 0.1476, 0.6163], ["Si", 0.4005, 0.5485, 0.5965], ["O", 0.0494, 0.723, 0.3527], ["O", 0.9916, 0.0078, 0.8313], ["O", 0.1359, 0.2409, 0.3788], ["O", 0.2884, 0.0993, 0.2482], ["O", 0.5056, 0.2057, 0.8408], ["O", 0.5954, 0.6161, 0.7894], ["O", 0.2709, 0.7111, 0.1975], ["O", 0.4834, 0.7166, 0.7228], ["O", 0.7853, 0.4781, 0.7001], ["Si", 0.515, 0.9299, 0.8225], ["O", 0.0843, 0.8252, 0.4467], ["O", 0.6165, 0.8867, 0.6455], ["O", 0.8738, 0.4929, 0.6056], ["O", 0.353, 0.8887, 0.826], ["O", 0.2989, 0.3548, 0.7125], ["O", 0.6999, 0.9224, 0.3785], ["O", 0.1549, 0.2298, 0.2821], ["O", 0.4083, 0.0864, 0.493], ["O", 0.7322, 0.7702, 0.7004], ["Si", 0.947, 0.3872, 0.2819], ["O", 0.2845, 0.3961, 0.6172], ["O", 0.2047, 0.9848, 0.5684], ["Si", 0.7474, 0.1393, 0.7621], ["Si", 0.3822, 0.4392, 0.4985], ["Si", 0.9998, 0.6888, 0.4093], ["O", 0.0575, 0.2256, 0.666], ["Si", 0.2661, 0.7023, 0.5424], ["Si", 0.8415, 0.9903, 0.5114], ["Si", 0.2687, 0.3633, 0.7701], ["O", 0.3617, 0.3175, 0.8034], ["O", 0.8389, 0.1072, 0.8014], ["Si", 0.7478, 0.644, 0.8045], ["O", 0.2173, 0.3563, 0.5117], ["Si", 0.3963, 0.194, 0.4556], ["O", 0.0194, 0.962, 0.2517], ["Si", 0.8584, 0.8366, 0.2602], ["O", 0.5594, 0.1679, 0.2436], ["O", 0.7841, 0.9038, 0.2919], ["O", 0.0021, 0.5501, 0.4247], ["O", 0.1086, 0.8555, 0.8361], ["O", 0.4098, 0.5361, 0.4502], ["Si", 0.1552, 0.0823, 0.2805], ["Si", 0.053, 0.3012, 0.5171], ["O", 0.167, 0.0428, 0.3374], ["Si", 0.7135, 0.3929, 0.7505], ["Si", 0.9649, 0.496, 0.5581], ["Si", 0.1573, 0.3256, 0.3283], ["Si", 0.91, 0.2228, 0.665], ["O", 0.9793, 0.9777, 0.4086], ["Si", 0.6419, 0.9532, 0.4287], ["O", 0.3634, 0.8699, 0.5429], ["O", 0.8683, 0.4566, 0.509], ["Si", 0.9598, 0.8472, 0.8281], ["O", 0.3215, 0.5247, 0.7853], ["O", 0.5129, 0.7824, 0.8176], ["O", 0.4678, 0.5311, 0.546], ["O", 0.5025, 0.2381, 0.4097], ["O", 0.0603, 0.6462, 0.6735], ["Si", 0.2367, 0.9058, 0.7964], ["Si", 0.5867, 0.748, 0.6764], ["O", 0.7773, 0.7707, 0.2091], ["O", 0.5977, 0.0078, 0.8724], ["O", 0.8928, 0.4913, 0.3021], ["O", 0.3021, 0.0675, 0.7783], ["O", 0.8011, 0.1267, 0.7084], ["O", 0.885, 0.7696, 0.7755], ["H", 0.4658, 0.1519, 0.2512], ["H", 0.8105, 0.8246, 0.1791], ["H", 0.3596, 0.7149, 0.1953], ["H", 0.2612, 0.0247, 0.2245], ["H", 0.6913, 0.0215, 0.875], ["H", 0.2295, 0.2822, 0.8717], ["H", 0.5971, 0.2802, 0.8503], ["H", 0.0982, 0.2391, 0.9029]]}, "structure_after_r2scan": {"lattice_angstrom": [[10.97, 0.0, 0.0], [-5.485, 9.5, 0.0], [0.0, 0.0, 27.182]], "sites_fractional": [["W", 0.2191, 0.6707, 0.0374], ["S", 0.886, 0.3375, 0.9793], ["S", 0.8857, 0.3376, 0.0949], ["W", 0.3862, 0.0045, 0.0369], ["S", 0.0528, 0.6708, 0.9793], ["S", 0.0523, 0.6704, 0.095], ["W", 0.2192, 0.1707, 0.0372], ["S", 0.8862, 0.8376, 0.9795], ["S", 0.8859, 0.8364, 0.0945], ["W", 0.3853, 0.504, 0.0369], ["S", 0.0512, 0.1696, 0.9801], ["S", 0.0526, 0.1709, 0.0951], ["W", 0.5524, 0.8372, 0.0369], ["S", 0.2188, 0.505, 0.9795], ["S", 0.2192, 0.5039, 0.095], ["W", 0.5526, 0.3373, 0.0373], ["S", 0.2192, 0.0042, 0.9792], ["S", 0.2197, 0.0042, 0.0948], ["W", 0.7185, 0.6701, 0.0368], ["S", 0.3862, 0.3373, 0.9795], ["S", 0.3857, 0.3376, 0.0949], ["W", 0.8855, 0.0037, 0.0376], ["S", 0.552, 0.6704, 0.979], ["S", 0.552, 0.6706, 0.0946], ["W", 0.7192, 0.1709, 0.0371], ["S", 0.3852, 0.8369, 0.9793], ["S", 0.3866, 0.8382, 0.0946], ["W", 0.8858, 0.5042, 0.0371], ["S", 0.5529, 0.1713, 0.9792], ["S", 0.5526, 0.1707, 0.0949], ["W", 0.0531, 0.8372, 0.0371], ["S", 0.7189, 0.5037, 0.9792], ["S", 0.7192, 0.5042, 0.0948], ["W", 0.0527, 0.3379, 0.0372], ["S", 0.7201, 0.0042, 0.9796], ["S", 0.7184, 0.0039, 0.095], ["Si", 0.2703, 0.0457, 0.6252], ["O", 0.6434, 0.2251, 0.3409], ["O", 0.0563, 0.4711, 0.2423], ["Si", 0.6451, 0.1534, 0.2887], ["O", 0.5602, 0.047, 0.4166], ["O", 0.2558, 0.6492, 0.4897], ["O", 0.9332, 0.3805, 0.6759], ["O", 0.1619, 0.8083, 0.7506], ["Si", 0.1116, 0.8051, 0.6945], ["Si", 0.2093, 0.284, 0.6635], ["O", 0.3142, 0.671, 0.3917], ["O", 0.573, 0.0267, 0.776], ["Si", 0.8925, 0.4154, 0.4572], ["Si", 0.6123, 0.2058, 0.3988], ["O", 0.009, 0.3876, 0.5624], ["O", 0.9884, 0.8409, 0.6866], ["O", 0.5968, 0.9902, 0.3], ["Si", 0.4198, 0.2199, 0.7927], ["Si", 0.1237, 0.103, 0.3927], ["O", 0.8732, 0.8766, 0.4957], ["Si", 0.3457, 0.015, 0.5488], ["Si", 0.748, 0.9793, 0.6159], ["Si", 0.9496, 0.6604, 0.296], ["O", 0.8312, 0.6967, 0.4177], ["O", 0.0929, 0.657, 0.5577], ["O", 0.9679, 0.1398, 0.5288], ["O", 0.7683, 0.3003, 0.7704], ["O", 0.7489, 0.3098, 0.4302], ["O", 0.4271, 0.3362, 0.4897], ["O", 0.5054, 0.6189, 0.6418], ["O", 0.0124, 0.3649, 0.3307], ["O", 0.0963, 0.2558, 0.7853], ["O", 0.7268, 0.9277, 0.5596], ["O", 0.9854, 0.341, 0.4679], ["Si", 0.4638, 0.6639, 0.7813], ["O", 0.7274, 0.4964, 0.7988], ["O", 0.5083, 0.725, 0.3222], ["O", 0.2908, 0.4711, 0.3312], ["O", 0.946, 0.0151, 0.7382], ["O", 0.2578, 0.6765, 0.2974], ["O", 0.5308, 0.2882, 0.747], ["O", 0.8047, 0.7231, 0.8602], ["Si", 0.8999, 0.5039, 0.6651], ["Si", 0.167, 0.6403, 0.2471], ["O", 0.2099, 0.3383, 0.8871], ["O", 0.226, 0.1262, 0.4382], ["O", 0.7559, 0.0308, 0.4697], ["Si", 0.6402, 0.8838, 0.3248], ["O", 0.836, 0.7031, 0.2792], ["O", 0.4269, 0.1068, 0.5989], ["Si", 0.8811, 0.8964, 0.6951], ["Si", 0.3435, 0.6367, 0.336], ["O", 0.8711, 0.9608, 0.6422], ["Si", 0.3672, 0.6675, 0.4471], ["O", 0.2358, 0.1545, 0.6521], ["O", 0.8056, 0.2375, 0.2671], ["Si", 0.931, 0.8501, 0.445], ["O", 0.073, 0.7161, 0.2545], ["O", 0.5117, 0.811, 0.4578], ["Si", 0.9653, 0.0983, 0.7891], ["O", 0.2437, 0.9194, 0.6625], ["O", 0.3134, 0.6412, 0.5866], ["O", 0.8045, 0.1473, 0.6182], ["Si", 0.3872, 0.5493, 0.5994], ["O", 0.019, 0.7247, 0.3492], ["O", 0.9771, 0.0068, 0.8341], ["O", 0.1229, 0.2478, 0.3837], ["O", 0.2846, 0.1229, 0.2526], ["O", 0.4903, 0.1987, 0.8419], ["O", 0.5828, 0.6203, 0.7916], ["O", 0.2628, 0.6911, 0.1984], ["O", 0.4714, 0.7226, 0.7259], ["O", 0.7714, 0.4791, 0.7019], ["Si", 0.5021, 0.933, 0.8257], ["O", 0.0677, 0.823, 0.4439], ["O", 0.6041, 0.8874, 0.6471], ["O", 0.8607, 0.495, 0.6071], ["O", 0.34, 0.892, 0.8282], ["O", 0.2861, 0.3554, 0.7149], ["O", 0.686, 0.92, 0.3817], ["O", 0.1273, 0.23, 0.2869], ["O", 0.3967, 0.09, 0.4965], ["O", 0.7188, 0.7723, 0.7032], ["Si", 0.9343, 0.3877, 0.2838], ["O", 0.2715, 0.396, 0.6195], ["O", 0.1919, 0.9849, 0.5711], ["Si", 0.7355, 0.1409, 0.7647], ["Si", 0.3715, 0.4424, 0.501], ["Si", 0.9764, 0.6883, 0.4062], ["O", 0.0441, 0.2275, 0.6686], ["Si", 0.255, 0.7052, 0.5452], ["Si", 0.8316, 0.9932, 0.5131], ["Si", 0.2588, 0.3651, 0.7729], ["O", 0.3578, 0.3228, 0.8044], ["O", 0.8291, 0.1107, 0.8034], ["Si", 0.7338, 0.6446, 0.8065], ["O", 0.2063, 0.3597, 0.5143], ["Si", 0.384, 0.1965, 0.4587], ["O", 0.0155, 0.9657, 0.2568], ["Si", 0.8498, 0.848, 0.2585], ["O", 0.5467, 0.1647, 0.2477], ["O", 0.7753, 0.8998, 0.297], ["O", 0.9786, 0.5487, 0.4211], ["O", 0.094, 0.8548, 0.8383], ["O", 0.3967, 0.5379, 0.4526], ["Si", 0.1466, 0.0928, 0.2847], ["Si", 0.0419, 0.3068, 0.5184], ["O", 0.1691, 0.0593, 0.3413], ["Si", 0.7, 0.3926, 0.7523], ["Si", 0.9539, 0.5018, 0.5597], ["Si", 0.1387, 0.33, 0.3328], ["Si", 0.8955, 0.2225, 0.6673], ["O", 0.9682, 0.9824, 0.4091], ["Si", 0.6282, 0.9524, 0.4314], ["O", 0.3535, 0.873, 0.5459], ["O", 0.8625, 0.4686, 0.5095], ["Si", 0.9451, 0.8463, 0.8308], ["O", 0.3092, 0.5263, 0.7875], ["O", 0.4984, 0.7843, 0.8212], ["O", 0.4561, 0.5339, 0.5488], ["O", 0.4865, 0.2354, 0.4119], ["O", 0.0465, 0.6456, 0.6757], ["Si", 0.222, 0.9059, 0.7988], ["Si", 0.5732, 0.7502, 0.6793], ["O", 0.7736, 0.8272, 0.2061], ["O", 0.5841, 0.013, 0.8753], ["O", 0.8744, 0.4905, 0.2996], ["O", 0.2858, 0.0673, 0.7799], ["O", 0.7866, 0.1262, 0.7106], ["O", 0.872, 0.77, 0.7777], ["H", 0.4553, 0.1533, 0.2561], ["H", 0.813, 0.8105, 0.177], ["H", 0.3528, 0.776, 0.1995], ["H", 0.2651, 0.0951, 0.2186], ["H", 0.6581, 0.9971, 0.8868], ["H", 0.2851, 0.3283, 0.8728], ["H", 0.5768, 0.2733, 0.8551], ["H", 0.1379, 0.2432, 0.8947]]}, "definitions": "The barrier for holes is the channel's valence edge less the insulator's, and that for electrons is the insulator's conduction edge less the channel's. By our own rule, the glass's valence edge passes over one filled level for every 20 anions, which in oxides usually puts it 0.2 to 0.7 eV under the highest, and with nitrogen can put it further. Its conduction edge passes over up to as many empty levels that are spread over fewer than ten atoms.", "notes_on_the_results": {"caveats": ["The barriers rest on the dipoles of the film's faces, which the potential and the assumed amount of hydrogen set, and the standard errors leave that out. The potential feels no long-range field, and nothing keeps a film unpolarised. So a stack's barriers are for the film's middle, between faces whose own can differ by up to 1 eV in the stacks that count. An insulator that is grown on a sheet may meet it quite differently, and its screening of the sheet's gap isn't included."]}, "run_times": ["r²SCAN and HSE06 on the channel in our DFT code, 2 runs (3 to 12 atoms): 22 to 28 s each on 16 vCPUs (AMD EPYC, Intel Xeon).", "melt, quench and vibrations of the glass with PET-MAD, 6 runs (117 atoms): 2,438 to 2,602 s each on 4 vCPUs (AMD EPYC).", "r²SCAN relaxation of the glass in our DFT code, 6 runs (117 atoms): 114 to 294 s each on 16 vCPUs (AMD EPYC, Intel Xeon).", "levels of the glass in our DFT code, once with HSE06 and twice with dielectric-dependent PBE0, 6 runs (117 atoms): 205 to 374 s each on 16 vCPUs (AMD EPYC, Intel Xeon).", "melt and quench of the film with PET-MAD, 16 runs (138 atoms): 1,742 to 2,291 s each on 4 vCPUs (AMD EPYC).", "relaxation of the sheet on the film with PET-MAD and D3, 16 runs (174 atoms): 296 to 808 s each on 4 vCPUs (AMD EPYC, Intel Xeon).", "r²SCAN+rVV10 relaxation of the stack in our DFT code, 16 runs (174 atoms): 62 to 359 s each on 16 vCPUs (AMD EPYC, Intel Xeon)."]}